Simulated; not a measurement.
{"formula": "CsYCdSe3", "space_group": "Cmcm", "property": "the gap in a hybrid that is tuned to an exact condition in this crystal", "method": {"name": "an optimally tuned hybrid, starting from the crystal as relaxed in r²SCAN+rVV10", "program": "Our DFT code; Quantum ESPRESSO 7.5 and the patched development version 8.0dev_s227 for the tuning; Wannier90 4.0.3", "run_in": "an optimally tuned hybrid with spin–orbit coupling", "in_general": "It is a PBE-based variant of Wing et al.'s hybrid (arXiv:2012.03278). Exact exchange has a share 1/ε∞ at long range. At short range it is tuned until removing an electron from a valence Wannier function costs its level's depth. Elements beyond Ni bring spin–orbit coupling. On 16 simple solids' measured cells, ours missed measured gaps by 0.13 eV on average, 0.4 at worst, allowing for omitted zero-point motion. Quantum ESPRESSO gives the energies, Wannier90 the function, pydefect the images' term and our DFT code the bands. Our own scripts find the share and the function's level and spread, and take spin–orbit coupling and off-mesh edges from a simpler hybrid.", "caveats": ["With r²SCAN's permittivity in place of a hybrid's, this version's gaps lay 0.1 eV under the published method's on average in 16 solids, and 0.3 eV under at most."]}, "notes": ["The crystal as relaxed in r²SCAN+rVV10 was calculated, with no atom moved, in a hybrid based on PBE whose share of exact exchange changes smoothly with the distance between electrons, from one value to another, and is half-way at 1.3 Å. That distance, set by a range parameter of 0.2 per bohr, is held fixed. Quantum ESPRESSO and Wannier90 tuned the share, and our DFT code gave the bands.", "The share at short range was tuned on a Wannier function of the topmost isolated valence bands (9 per formula unit), the one whose mean level was highest in a first trial. Its centre is at Se, and its spread is 2.57 Å²."], "structure": {"cell": {"a": 4.247, "b": 15.82, "c": 11.094}, "sites": [["Cs", "4c", 0, 0.2571, 0.25], ["Y", "4a", 0, 0, 0], ["Cd", "4c", 0, 0.5431, 0.25], ["Se", "4c", 0, 0.9407, 0.25], ["Se", "8f", 0, 0.379, 0.5444]], "relaxed_in": "r²SCAN+rVV10", "starting_structure": "a measured one from the Crystallography Open Database"}, "values": {"band_gap_by_the_optimally_tuned_hybrid_in_eV": 3.77, "excess_of_the_least_direct_gap_over_the_band_gap_by_the_optimally_tuned_hybrid_in_eV": 0, "tuned_share_of_exact_exchange_at_short_range_in_%": 36.5, "spread_of_the_Wannier_function_that_it's_tuned_on_in_Å²": 2.57}, "notes_on_the_results": {"notes": ["At long range the share is 19.7%, the inverse of the electronic permittivity, which by perturbation theory in r²SCAN is 5.09, the mean of the principal values 4.19, 5.47 and 5.60.", "In exact theory, taking an electron out of the highest filled level costs just that level's depth. A solid's bands are too spread out to show whether a hybrid obeys this, so it is asked of the function. In a cell of 36 atoms, with 0.39 eV added for the hole's periodic images, taking the electron out cost 0.15 eV more than the depth at a share of 28%, and 0.01 eV more than the depth at a share of 36%. A straight line through those gives the tuned share, 36.5%. An error of a tenth in the images' term would move that by 2.2 points.", "Band gap in the tuned hybrid, with spin–orbit coupling: 3.77 eV, direct, at Γ. Without the coupling the band gap is 3.90 eV. The change that the coupling makes was found on a coarser k-mesh."]}, "run_times": {"this_calculation": ["Our DFT code, r²SCAN DFPT permittivity and Born charges with their ground state (12 atoms, 40 k-points, further k-points of its own for the field's response): 32 s on 16 vCPUs (AMD EPYC).", "pydefect, image-charge correction: 2 s on 4 vCPUs (Intel Xeon).", "Our DFT code, PBE-based global hybrid single point with band energies, 2 runs (12 atoms): 72 s (24 k-points, bands at 3 k-points) and 75 s (12 k-points, bands at 4 k-points) on 16 vCPUs (AMD EPYC).", "Our DFT code, range-separated hybrid single point, 2 runs (12 atoms): 72 s (24 k-points) and 74 s (12 k-points) on 16 vCPUs (AMD EPYC).", "Our DFT code, r²SCAN+SOC single point with band energies (12 atoms, 20 k-points, with a search for the band edges over many further k-points): 12 s on 16 vCPUs (AMD EPYC).", "Our DFT code, PBE-based global hybrid+SOC single point (12 atoms, 12 k-points): 2.7 min on 16 vCPUs (AMD EPYC)."]}}